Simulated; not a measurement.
{"formula": "PdB2O4", "space_group": "I-42d", "property": "point defect", "of": {"defect": "V on Pd's site", "site": ["Pd", "8d", 0.4196, 0.25, 0.125]}, "method": {"name": "r²SCAN supercell at one k-point, searched from several starting structures in PBEsol, corrected for its size, and set against HSE06's band edges", "program": "VASP 6.6.1, with our DFT code for the band edges and the permittivity, and pydefect 0.10.1 for the correction", "known_error": "Twenty-nine levels of Ti to Cu, nearly all in tetrahedral semiconductors, were 0.2 eV from measured ones on average, but both in gaps of over 3.5 eV were 0.8 too high; formation energies were 0.5 eV off for Schottky and Frenkel pairs, nearly all in halides, and a like calculation of neutral oxygen vacancies was 0.8 eV off."}, "notes": ["Only the nearest neighbours are listed, so longer bonds may be left out.", "The remaining notes are on the crystal's structure and ground state.", "In our tests on compounds of Rh, Ir, Pd, Pt or Au with oxygen or a halogen, the gap in r²SCAN was typically 30 to 50% narrower than HSE06's, which may itself be too wide."], "caution": "Some of these results are doubtful; see the notes after them.", "values": {"stable_charges": null, "transition_levels": null, "formation_energy_with_fermi_level_at_valence_band_top_eV": null, "formation_energy_with_fermi_level_in_mid_gap_eV": null}, "structure": {"cell": {"a": 11.685, "c": 5.709}, "sites": [["Pd", "4a", 0, 0, 0], ["Pd", "8d", 0.4196, 0.25, 0.125], ["B", "8d", 0.9992, 0.25, 0.125], ["B", "16e", 0.1483, 0.6846, 0.4465], ["O", "8d", 0.2487, 0.25, 0.125], ["O", "8d", 0.5893, 0.25, 0.125], ["O", "16e", 0.0698, 0.6625, 0.248], ["O", "16e", 0.0736, 0.1872, 0.2913]], "relaxed_in": "r²SCAN", "starting_structure": "a measured one from the Crystallography Open Database"}, "ground_state": {"method": "r²SCAN", "program": "our DFT code", "energy_above_hull_meV_per_atom": 0, "magnetic_order": "none"}, "notes_on_the_results": {"notes": ["Charges from +3 to −1 were calculated, in a supercell of 126 atoms whose images lie 11.7 Å apart. There, at one mean-value k-point, away from Γ, VASP relaxed 27 defect structures with PBEsol, and then, with r²SCAN, the best at each charge that the defect held. A relaxation stops, often at its first step in the second functional, once it is predicted to gain under 4 meV more in the first or 8 meV in the second, and that gain is counted. One that runs out of steps may have up to 50 meV left. The size correction (after Kumagai and Oba) uses a static permittivity of 6.3 to 6.5 by axis. Of two sites it is on the one that is lowest at a charge of +3, by 0.02 eV in PBEsol. Its other charges were started only there, and on another site its levels may differ.", "The band edges are HSE06's, by our DFT code, 2.9 eV apart. Aligned by the mean electrostatic potential, HSE06's valence-band top lies 1.04 eV below r²SCAN's, and its conduction-band bottom 0.71 eV above r²SCAN's, whose gap is 1.18 eV with the supercell's settings. Unless it is said below, a deep level stays put while those edges move, so its depth changes by that edge's shift.", "The defect's levels aren't settled, since at a charge of +2 and 0 a run didn't finish or didn't settle.", "The study goes on without counting those runs of the defect, so none of the numbers below is settled. That leaves no calculated state at a charge of +2, though one there may be stable. It may lie far lower, so any formation energy below may be far too high, and any charge beyond those that were calculated is a guess. As the Fermi level rises through the gap, the defect's charge goes from +1 to −1. (+1/−1) lies 2.48 eV above the valence-band top and 0.45 eV below the conduction-band bottom. It takes more than one electron at once, but there the charge 0 lies 0.09 eV higher, so near that a negative U isn't shown. At a charge of −1 the electron has a wide orbital made of the band's own states, so that electron's energy is counted from the conduction-band bottom, and moves with it from r²SCAN to HSE06.", "At a charge of +1, with two unpaired electrons and 94% of the atoms' spin on one V, it has 5 O at 1.99 to 2.37 Å, where Pd had 4 O at 1.98 to 2.04 Å, and lies 0.6 Å off the site. At a charge of −1, with four unpaired electrons and 67% of the atoms' spin on one V, it has 4 O at 2.00 to 2.05 Å, where Pd had 4 O at 1.98 to 2.04 Å.", "Formation energy, not settled: 2.45 eV with the Fermi level in mid-gap (0.98 eV at the valence-band top and 3.02 eV at the conduction-band bottom), under the conditions of growth that favour the defect most, with chemical potentials, counted from the elements at 0 K, of −5.53 eV for V and 0.00 eV for Pd, in equilibrium with elemental Pd, solid B₂O₃ from the Materials Project and solid V₂O₅ from the Materials Project.", "At a charge of 0 the defect can capture a hole from the valence-band top, which frees 2.56 eV. Its luminescence isn't settled, since its levels aren't, so these numbers are only for information. The atoms then move, by 1.6 amu^½ Å in mass-weighted distance, and give 0.62 eV to phonons, so the emission peaks at 1.94 eV. Of that relaxation, 0.12 eV is the correction for the cell's size, mostly for the ions' polarisation beyond it. The motion and its forces are only those within the cell. By the forces that set off that motion, the phonons' mean energy is 82 meV, and so the Huang–Rhys factor is 7.6. That makes the band 0.53 eV wide at half its height in the cold, and 0.56 eV at 300 K. The two states' parabolas cross 1.5 eV up, which is the classical barrier to capture without light. Any error in HSE06's gap passes into these energies. This capture is at the level (+1/0), 2.56 eV above the valence-band top and 0.36 eV below the conduction-band bottom. That isn't among the levels above, since the state at a charge of 0 misses being stable by 0.09 eV where it comes nearest. In that state, with one unpaired electron and 66% of the atoms' spin on one Pd, it has 6 O at 2.02 to 2.37 Å, where Pd had 4 O at 1.98 to 2.04 Å, and lies 0.6 Å off the site.", "At a charge of +2, +1, 0 and −1 at least one starting structure didn't settle, or rearranged the whole cell, and is left out. Where V has a partly filled d or f shell, its levels are less sure, since r²SCAN misplaces such a shell. This method has missed carriers that trap themselves on low-spin Co in its oxides, so it may miss one on Pd here, and a level near a band edge may in truth be deeper."]}, "run_times": {"this_property": ["Our DFT code, r²SCAN single point (42 atoms, 24 k-points): 22 s on 4 vCPUs (Intel Xeon).", "Our DFT code, HSE06 single point with band energies (42 atoms, 45 k-points, bands at 2 k-points): 4.4 min on 16 vCPUs (Intel Xeon).", "Our DFT code, r²SCAN single point with band energies (42 atoms, 45 k-points, bands at 4 k-points): 27 s on 4 vCPUs (Intel Xeon).", "Our DFT code, r²SCAN DFPT Γ-point phonons, permittivity and Born charges with their ground state (42 atoms, 81 k-points, further k-points of its own for the field's response): 5.7 min on 16 vCPUs (AMD EPYC).", "pydefect, finite-size charge corrections, 27 runs: 1 to 4 s each on 4 vCPUs, summing to 56 s.", "Its runs, timed or not, include those on the perfect crystal, and any on an element, but not those behind its hull of competing phases."]}}